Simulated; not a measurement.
{"formula": "MgTi2O5", "space_group": "Cmcm", "property": "the elastic constants, and the bulk, shear and Young's moduli", "method": {"name": "small strains, starting from the crystal as relaxed in vdW-DF-cx", "program": "VASP 6.6.1", "run_in": "vdW-DF-cx", "as_run": ["VASP strained the relaxed crystal, in vdW-DF-cx."], "in_general": "The cell is strained slightly along each independent direction, its atoms are relaxed, and the elastic constants are read from the stresses, in the ground state's own method and magnetic order. The moduli are Hill's means for a dense polycrystal at 0 K. They say how a perfect crystal gives at first, and nothing of when it yields or breaks. Our DFT code, VASP or ABINIT gives the forces and stresses, and our own scripts fit the constants to them. Outside our DFT code they also relax the atoms, and they correct VASP's stress for its cutoff.", "caveats": ["Real samples have Mg and Ti partly exchanged. This is the fully ordered structure."]}, "notes": ["VASP strained the relaxed crystal, in vdW-DF-cx."], "structure": {"cell": {"a": 3.732, "b": 9.732, "c": 10.023}, "sites": [["Mg", "4c", 0, 0.197, 0.25], ["Ti", "8f", 0, 0.1327, 0.5666], ["O", "4c", 0, 0.7843, 0.25], ["O", "8f", 0, 0.0465, 0.1132], ["O", "8f", 0, 0.3144, 0.0613]], "relaxed_in": "vdW-DF-cx", "starting_structure": "a calculated one from the Materials Project"}, "values": {"bulk_modulus_in_GPa": 169, "shear_modulus_in_GPa": 73, "Young's_modulus_in_GPa": 192}, "notes_on_the_results": {"notes": ["Elastic constants in GPa (atoms relaxed under strains of about 1%, x along a and y in the plane of a and b): C₁₁ = 315, C₁₂ = 153, C₁₃ = 106, C₂₂ = 275, C₂₃ = 89.7, C₃₃ = 253, C₄₄ = 78.2, C₅₅ = 80.8, C₆₆ = 50.7.", "A polycrystal, by Hill's mean: bulk modulus 169 GPa, shear modulus 73.2 GPa, Young's modulus 192 GPa, Poisson's ratio 0.31."]}, "run_times": {"this_calculation": ["The learned potential PET-OMat, finite-difference Hessian to precondition DFT's relaxation, 7 runs (16 atoms): 9 to 11 s each on 4 vCPUs (Intel Xeon), summing to 71 s.", "VASP, vdW-DF-cx relaxation in a fixed cell for the elastic constants, 7 runs (16 atoms, 108 k-points): from 2.0 min (2 steps) to 4.6 min (3 steps) on 32 vCPUs, summing to 27 min.", "Together these used 14 vCPU-hours."]}}